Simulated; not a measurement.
{"formula": "SbSe", "space_group": "Imm2", "property": "Bader charges", "method": {"name": "r²SCAN+rVV10, with Bader's analysis of the density", "program": "our DFT code", "known_error": "In our tests on over 100 crystals, our DFT code's and VASP's mean charges of an element differed by 0.01 e in the median, and by about 0.3 e at most, in perchlorates, where our DFT code's match a calculation with all the electrons."}, "notes": ["A Bader charge is not an oxidation state: in a salt it's usually smaller, and in an alloy it also counts how the atoms share the space.", "Our own script averages the atoms' charges, and gives any maximum of the density on a bond between two like atoms of a non-metal or metalloid to those atoms.", "Electrons between the atoms, as in an electride, count as an atom's unless the density has a maximum there.", "The values leave out spin–orbit coupling."], "caution": "The crystal's structure or ground state is in some doubt; see the notes after the results.", "values": {"mean_charges_e": {"Sb": 0.63, "Se": -0.63}, "mean_basin_volumes_Å3": {"Sb": 27.6, "Se": 31.2}}, "structure": {"cell": {"a": 3.934, "b": 14.348, "c": 4.164}, "sites": [["Sb", "4d", 0, 0.103, 0], ["Se", "4d", 0, 0.3623, 0.0863]], "relaxed_in": "r²SCAN+rVV10", "starting_structure": "a calculated one from the Alexandria database"}, "ground_state": {"method": "r²SCAN+rVV10", "program": "our DFT code", "energy_above_hull_meV_per_atom": 93, "magnetic_order": "none"}, "notes_on_the_results": {"notes": ["The remaining notes are on the crystal's structure and ground state.", "Another structure of this formula, one built by analogy with a form of BiSe, in space group P-3m1, whose strongest bonds, judged by their lengths, form layers, lies 71 meV per atom below the crystal.", "The ground state's bands, in r²SCAN+rVV10, touch or overlap only slightly, and that functional can close a real gap."]}, "run_times": {"this_property": ["Our DFT code, r²SCAN+rVV10 single point with Bader charges (4 atoms, 1,944 k-points): 16 s on 16 vCPUs (AMD EPYC)."]}}